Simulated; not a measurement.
{"formula": "Ti9ZnAl2", "space_group": "P4/mmm", "property": "plasma frequency and Fermi velocity", "method": {"name": "r²SCAN", "program": "The DFT code and BoltzTraP2 26.3.1", "known_error": "In our tests on 28 metals, its plasma frequencies missed the measured ones by 13% in the median and were mostly too high, most of all in the magnets Fe and FeSn, at 1.7 and 2.6 times the measured."}, "notes": ["BoltzTraP2 interpolated the bands from 2600 irreducible k-points. The sums over the Fermi surface are at 300 K, without spin–orbit coupling. The plasma frequency is Drude's, unscreened. All electrons are taken to have one mean free path λ, which isn't calculated. Correlations that make electrons heavier are left out.", "These are the figures of the magnetic order that is given, and can change much with that order."], "caution": "The crystal's structure or ground state is in some doubt; see the notes after the results.", "structure": {"cell": {"a": 4.046, "c": 12.055}, "sites": [["Ti", "1a", 0, 0, 0], ["Ti", "2e", 0, 0.5, 0.5], ["Ti", "2g", 0, 0, 0.3309], ["Ti", "4i", 0, 0.5, 0.1657], ["Zn", "1c", 0.5, 0.5, 0], ["Al", "2h", 0.5, 0.5, 0.332]], "relaxed_in": "r²SCAN", "starting_structure": "a calculated one from the Alexandria database"}, "values": {"plasma_frequency_eV": 2.25, "rms_fermi_velocity_1e5_m_per_s": 1.87, "resistivity_times_mean_free_path_1e-16_ohm_m2": 20.0, "lowest_plasma_frequency_eV": 2.24, "highest_plasma_frequency_eV": 2.27, "resistivity_times_mean_free_path_along_best_axis_1e-16_ohm_m2": 19.6, "resistivity_times_mean_free_path_along_worst_axis_1e-16_ohm_m2": 20.6}, "ground_state": {"method": "r²SCAN", "program": "dft", "energy_above_hull_meV_per_atom": 22, "magnetic_order": "antiferromagnetic"}, "notes_on_the_results": {"notes": ["The plasma frequency is 2.24 eV in the ab plane and 2.27 along c, with a root mean square of 2.25. On their own k-mesh, these sums have 0.91 states per eV and atom at the Fermi level.", "The resistivity times λ is 19.6 × 10⁻¹⁶ Ω m² in the ab plane and 20.6 along c, with a harmonic mean of 20.0.", "The remaining notes are on the crystal's structure and ground state.", "DFT often gives a metal weak moments that the real one lacks, so this one's may not be real."]}, "run_times": {"this_property": ["r²SCAN single point with band energies, 18 runs (24 atoms, 242 k-points, spin-polarised): from 58 s (bands at 36 k-points) to 3.0 min (bands at 320 k-points) on 16 vCPUs (AMD EPYC), summing to 42 min.", "BoltzTraP2, band interpolation and Boltzmann transport, 6 runs (24 atoms, 38 bands): from 5 s (36 irreducible k-points) to 62 s (2,600 irreducible k-points) on 4 vCPUs (AMD EPYC), summing to 1.7 min.", "Together these used 11 vCPU-hours."]}}